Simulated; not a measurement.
{"formula": "Nb5Si3", "space_group": "P6_3/mcm", "property": "core-level binding energy in X-ray photoemission", "of": {"line": "Si 2p3/2"}, "method": {"name": "HSE06 without the valence electrons' spin–orbit coupling, with a core electron lifted to the Fermi level on one atom in a supercell of 64 atoms, and the valence electrons relaxed (ΔSCF)", "program": "dft", "known_error": "In our tests without moments, this calculation in HSE06 missed 25 measured lines of B to Ti by 0.45 eV on average, mostly on the low side."}, "notes": ["The energies are the calculation's own, with no measured line to set their scale. In the supercell, the DFT code's search for a lower state of the electrons was off. Satellites, vibrations and surfaces are left out.", "The remaining notes are on the crystal's structure and ground state.", "A real form can lie above another if it is made at high pressure or temperature. DFT can also misrank two forms, as r²SCAN puts rutile above anatase, and hcp Co above bcc."], "values": {"binding_energy_from_the_fermi_level_eV": 98.71, "counted_from": "the Fermi level"}, "structure": {"cell": {"a": 7.557, "c": 5.25}, "sites": [["Nb", "4d", "1/3", "2/3", 0], ["Nb", "6g", 0.2506, 0, 0.25], ["Si", "6g", 0.607, 0, 0.25]], "relaxed_in": "r²SCAN", "starting_structure": "a calculated one from the Materials Project"}, "ground_state": {"method": "r²SCAN", "program": "dft", "energy_above_hull_meV_per_atom": 107, "magnetic_order": "none"}, "notes_on_the_results": {"notes": ["The same calculation in plain r²SCAN gives 100.37 eV. Part of that difference is the core's own, and alike in all of the element's crystals.", "The remaining notes are on the crystal's structure and ground state.", "The crystal lies 107 meV per atom above another structure of this formula, a measured one (COD 1528784) in space group I4/mcm."]}, "run_times": {"this_property": ["HSE06 single point (16 atoms, 96 k-points): 2.6 min on 16 vCPUs (AMD EPYC).", "HSE06 ΔSCF core-level binding energy from a ground state and a spin-polarised core-hole run (64 atoms, 24 k-points): 48 min on 32 vCPUs (AMD EPYC).", "r²SCAN single point (16 atoms, 96 k-points): 14 s on 4 vCPUs (AMD EPYC).", "r²SCAN ΔSCF core-level binding energy from a ground state and a spin-polarised core-hole run (64 atoms, 24 k-points): 2.0 min on 16 vCPUs (AMD EPYC).", "Together these used 27 vCPU-hours."]}}